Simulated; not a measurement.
{"series": "recombinative desorption, as the reaction changes (crystal: Si; face: (001)-2×1 in a cell of four dimers; cover of the other sites: H; site: the two atoms of one dimer)", "what_changes": "the reaction", "about": "These values are gathered from the members' own records, and the series may have further members that aren't given here. A pair of members is compared in the methods that have both. The methods disagree on it if two put it in opposite orders, each by more than any stated margin, and it's otherwise too close to tell if one is within that margin. Signs are counted likewise. A percentage is null where the mean size is within the margin. Agreement between methods doesn't show that they're right.", "quantities": [{"quantity": "the largest rise on the whole way from the reactants to the products, any desorption included, in eV", "methods_and_checks": ["Plane-wave PAW DFT on slabs in the DFT code, with no zero-point terms. A learned potential proposed the structures, r²SCAN+rVV10 converged them, and any other method is a single point on those. This sort of step missed our check against measurements. Against 6 measured barriers to the desorption of H₂ from Si, Ge and diamond, and of HCl and HBr from Ge, with zero-point terms added and the lowest of our mechanisms for each, r²SCAN+rVV10 was off by 0.33 eV on average (15% of their mean size), and too high in 4. On the same structures the error was 0.34 eV (15%) in HSE06-D3(BJ), 0.43 eV (19%) in rev-vdW-DF2, 0.49 eV (21%) in RPBE. Of 8 differences over 0.3 eV between those cases, r²SCAN+rVV10 had the right sign in 8, and was off by 0.63 eV (39%) on average. Most of the references rest on desorption peaks with an assumed prefactor, and are uncertain by about 15%. The largest misses, on diamond, are each for one mechanism. RPBE has no dispersion term, so can put a state that dispersion binds, as it does a large adsorbed molecule, far too high. The methods' agreement is therefore also counted without it. A value “on a cluster” is a hybrid's on the slab, corrected to the named method on a cluster that is cut from it, and so isn't independent of that hybrid's."], "members": [{"member": "Cl* + H* → HCl(g), at the two atoms of one dimer (Si–Cl and Si–H)", "note": "No saddle was found.", "r²SCAN+rVV10": 3.07, "CCSD(T) on a cluster": 2.99, "HSE06-D3(BJ)": 3.02, "rev-vdW-DF2": 2.82, "RPBE": 2.5, "ωB97M-V on a cluster": 3.12}, {"member": "H* + H* → H₂(g), at the two atoms of one dimer (Si–H and Si–H)", "r²SCAN+rVV10": 2.68, "CCSD(T) on a cluster": 2.87, "HSE06-D3(BJ)": 2.64, "rev-vdW-DF2": 2.52, "RPBE": 2.53, "ωB97M-V on a cluster": 2.86}], "agreement": {"margin": 0.03, "all methods but CCSD(T) on a cluster and RPBE and ωB97M-V on a cluster": {"on_each_member's_sign": {"agree": 2, "disagree": 0}, "on_each_pair's_order": {"agree": 1, "disagree": 0}}, "all methods": {"on_each_member's_sign": {"agree": 2, "disagree": 0}, "on_each_pair's_order": {"agree": 0, "disagree": 0, "too_close_to_tell": 1}}, "HSE06-D3(BJ) against r²SCAN+rVV10": {"on_each_member's_sign": {"agree": 2, "disagree": 0}, "on_each_pair's_order": {"agree": 1, "disagree": 0}, "mean_difference": -0.045, "mean_absolute_difference_as_percent_of_the_mean_size": 1.6, "mean_absolute_difference_in_changes_between_members_as_percent_of_their_mean_size": 2.6}, "rev-vdW-DF2 against r²SCAN+rVV10": {"on_each_member's_sign": {"agree": 2, "disagree": 0}, "on_each_pair's_order": {"agree": 1, "disagree": 0}, "mean_difference": -0.205, "mean_absolute_difference_as_percent_of_the_mean_size": 7.1, "mean_absolute_difference_in_changes_between_members_as_percent_of_their_mean_size": 23.1}, "CCSD(T) on a cluster against r²SCAN+rVV10": {"on_each_member's_sign": {"agree": 2, "disagree": 0}, "on_each_pair's_order": {"agree": 1, "disagree": 0}, "mean_difference": 0.055, "mean_absolute_difference_as_percent_of_the_mean_size": 4.7, "mean_absolute_difference_in_changes_between_members_as_percent_of_their_mean_size": 69.2}, "RPBE against r²SCAN+rVV10": {"on_each_member's_sign": {"agree": 2, "disagree": 0}, "on_each_pair's_order": {"agree": 0, "disagree": 0, "too_close_to_tell": 1}, "mean_difference": -0.36, "mean_absolute_difference_as_percent_of_the_mean_size": 12.5, "mean_absolute_difference_in_changes_between_members_as_percent_of_their_mean_size": 107.7}, "ωB97M-V on a cluster against r²SCAN+rVV10": {"on_each_member's_sign": {"agree": 2, "disagree": 0}, "on_each_pair's_order": {"agree": 1, "disagree": 0}, "mean_difference": 0.115, "mean_absolute_difference_as_percent_of_the_mean_size": 4.0, "mean_absolute_difference_in_changes_between_members_as_percent_of_their_mean_size": 33.3}}}, {"quantity": "the reaction energy, in eV", "methods_and_checks": ["Plane-wave PAW DFT on slabs in the DFT code, with no zero-point terms. A learned potential proposed the structures, r²SCAN+rVV10 converged them, and any other method is a single point on those. This sort of step missed our check against measurements. Against 6 measured barriers to the desorption of H₂ from Si, Ge and diamond, and of HCl and HBr from Ge, with zero-point terms added and the lowest of our mechanisms for each, r²SCAN+rVV10 was off by 0.33 eV on average (15% of their mean size), and too high in 4. On the same structures the error was 0.34 eV (15%) in HSE06-D3(BJ), 0.43 eV (19%) in rev-vdW-DF2, 0.49 eV (21%) in RPBE. Of 8 differences over 0.3 eV between those cases, r²SCAN+rVV10 had the right sign in 8, and was off by 0.63 eV (39%) on average. Most of the references rest on desorption peaks with an assumed prefactor, and are uncertain by about 15%. The largest misses, on diamond, are each for one mechanism. RPBE has no dispersion term, so can put a state that dispersion binds, as it does a large adsorbed molecule, far too high. The methods' agreement is therefore also counted without it. A value “on a cluster” is a hybrid's on the slab, corrected to the named method on a cluster that is cut from it, and so isn't independent of that hybrid's."], "members": [{"member": "Cl* + H* → HCl(g), at the two atoms of one dimer (Si–Cl and Si–H)", "r²SCAN+rVV10": 3.07, "CCSD(T) on a cluster": 2.99, "HSE06-D3(BJ)": 3.02, "rev-vdW-DF2": 2.82, "RPBE": 2.5, "ωB97M-V on a cluster": 3.12}, {"member": "H* + H* → H₂(g), at the two atoms of one dimer (Si–H and Si–H)", "r²SCAN+rVV10": 2.22, "CCSD(T) on a cluster": 2.19, "HSE06-D3(BJ)": 2.2, "rev-vdW-DF2": 1.96, "RPBE": 1.84, "ωB97M-V on a cluster": 2.3}], "agreement": {"margin": 0.03, "all methods but CCSD(T) on a cluster and RPBE and ωB97M-V on a cluster": {"on_each_member's_sign": {"agree": 2, "disagree": 0}, "on_each_pair's_order": {"agree": 1, "disagree": 0}}, "all methods": {"on_each_member's_sign": {"agree": 2, "disagree": 0}, "on_each_pair's_order": {"agree": 1, "disagree": 0}}, "HSE06-D3(BJ) against r²SCAN+rVV10": {"on_each_member's_sign": {"agree": 2, "disagree": 0}, "on_each_pair's_order": {"agree": 1, "disagree": 0}, "mean_difference": -0.035, "mean_absolute_difference_as_percent_of_the_mean_size": 1.3, "mean_absolute_difference_in_changes_between_members_as_percent_of_their_mean_size": 3.5}, "rev-vdW-DF2 against r²SCAN+rVV10": {"on_each_member's_sign": {"agree": 2, "disagree": 0}, "on_each_pair's_order": {"agree": 1, "disagree": 0}, "mean_difference": -0.255, "mean_absolute_difference_as_percent_of_the_mean_size": 9.6, "mean_absolute_difference_in_changes_between_members_as_percent_of_their_mean_size": 1.2}, "CCSD(T) on a cluster against r²SCAN+rVV10": {"on_each_member's_sign": {"agree": 2, "disagree": 0}, "on_each_pair's_order": {"agree": 1, "disagree": 0}, "mean_difference": -0.055, "mean_absolute_difference_as_percent_of_the_mean_size": 2.1, "mean_absolute_difference_in_changes_between_members_as_percent_of_their_mean_size": 5.9}, "RPBE against r²SCAN+rVV10": {"on_each_member's_sign": {"agree": 2, "disagree": 0}, "on_each_pair's_order": {"agree": 1, "disagree": 0}, "mean_difference": -0.475, "mean_absolute_difference_as_percent_of_the_mean_size": 18.0, "mean_absolute_difference_in_changes_between_members_as_percent_of_their_mean_size": 22.4}, "ωB97M-V on a cluster against r²SCAN+rVV10": {"on_each_member's_sign": {"agree": 2, "disagree": 0}, "on_each_pair's_order": {"agree": 1, "disagree": 0}, "mean_difference": 0.065, "mean_absolute_difference_as_percent_of_the_mean_size": 2.5, "mean_absolute_difference_in_changes_between_members_as_percent_of_their_mean_size": 3.5}}}]}